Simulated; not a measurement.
{"formula": "CaMgSi2O6", "space_group": "C2/c", "property": "the elastic constants, and the bulk, shear and Young's moduli", "method": {"name": "small strains, starting from the crystal as relaxed in r²SCAN", "program": "our DFT code", "run_in": "r²SCAN", "as_run": ["Our DFT code strained the relaxed crystal, in r²SCAN."], "by_quantity": ["bulk modulus: r²SCAN, Hill's mean"], "in_general": "The cell is strained slightly along each independent direction, its atoms are relaxed, and the elastic constants are read from the stresses, in the ground state's own method and magnetic order. The moduli are Hill's means for a dense polycrystal at 0 K. They say how a perfect crystal gives at first, and nothing of when it yields or breaks. Our DFT code, VASP or ABINIT gives the forces and stresses, and our own scripts fit the constants to them. Outside our DFT code they also relax the atoms, and they correct VASP's stress for its cutoff."}, "notes": ["Our DFT code strained the relaxed crystal, in r²SCAN."], "values": {"bulk_modulus_in_GPa": 116, "shear_modulus_in_GPa": 74, "Young's_modulus_in_GPa": 182}, "structure": {"cell": {"a": 9.759, "b": 8.907, "c": 5.26, "beta": 105.99}, "sites": [["Ca", "4e", 0, 0.1993, 0.25], ["Mg", "4e", 0, 0.5913, 0.25], ["Si", "8f", 0.2136, 0.0935, 0.7691], ["O", "8f", 0.1156, 0.4123, 0.1425], ["O", "8f", 0.1382, 0.2505, 0.6799], ["O", "8f", 0.1494, 0.0174, 0.0028]], "relaxed_in": "r²SCAN", "starting_structure": "a measured one from the Crystallography Open Database"}, "notes_on_the_results": {"notes": ["Elastic constants in GPa (atoms relaxed under strains of about 1%, x along a and y in the plane of a and b): C₁₁ = 214, C₁₂ = 74.9, C₁₃ = 59.2, C₂₂ = 183, C₂₃ = 63.7, C₃₃ = 281, C₄₄ = 82.9, C₅₅ = 58.9, C₆₆ = 76.6, C₁₅ = 20.6, C₂₅ = 12.5, C₃₅ = 22.6, C₄₆ = 5.8.", "A polycrystal, by Hill's mean: bulk modulus 116 GPa, shear modulus 73.6 GPa, Young's modulus 182 GPa, Poisson's ratio 0.24."]}, "run_times": {"this_calculation": ["Our DFT code, r²SCAN relaxation in a fixed cell for the elastic constants, 9 runs (20 atoms, 90 k-points): from 9 s (2 steps) to 73 s (7 steps) on 16 vCPUs, summing to 4.8 min."]}}